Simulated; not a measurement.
{"property": "XPS core-level shifts at a defect", "host": "4H-SiC", "formula": "SiC", "space_group": "P6_3mc", "defect": "N on a site of C next to P on a site of C", "symbol": "N_C–P_C(0)", "charge": 0, "series": ["Core-level shifts of N in 4H-SiC", "Core-level shifts of P in 4H-SiC", "Core-level shifts of the host's atoms around a guest on a site of C next to P on a site of C in 4H-SiC"], "method": "Every value is calculated by DFT, and not measured, in the plane-wave PAW program VASP 6.6.1. The cell has 160 sites, on a lattice from r²SCAN in our DFT code, with one mean-value k-point, a cutoff of 410 eV and the PAW files C, N, P_GW and Si_GW. The start is the lowest state of this charge in an earlier search of many sites, shapes and spins, in r²SCAN and HSE06. Its relaxation is in the meta-GGA r²SCAN, as a closed shell. That state's bonds, charges and core levels are used to choose at most three atoms, within 5.5 Å of the defect. On that structure, r²SCAN, the screened hybrid HSE06 and the GGA PBEsol give each one's binding energy as the difference of two total energies (ΔSCF), without and with a whole core hole. Its electron leaves the cell, the valence electrons relax, and the atoms and the other core electrons are held. The hole has no spin, and there is no spin–orbit coupling. Such an energy holds a constant of the PAW file, so only its shift is given, from a reference in the same supercell. Our own code aligns each cell with the perfect one by its far atoms' core levels, and takes out the potential of a charged defect's images, as Kumagai and Oba's point charges (Phys. Rev. B 89, 195205) in the crystal's calculated static permittivity. Bader charges are from critic2, with the smooth valence density summed in the whole density's basins, so they can differ from all-electron ones. The warm-ups start from neutral atoms' density, which in a charged cell draws a harmless warning from VASP's mixer (BRMIX).", "definitions": "A positive shift is to a higher binding energy. It's that between two peaks of one sample, with one Fermi level, in the limit of few defects. A defect that moves the Fermi level also moves all the peaks together, which isn't counted. A charged defect's own potential is counted, with no screening by free carriers or by a nearby defect of the other sign. The initial-state part is from the Kohn–Sham core level in the ground state, and the screening part is the rest, which is negative where the electrons screen the hole better than at the reference. The final state is the one that an SCF with a closed shell reached, and there are no satellites, widths or intensities. Few atoms lie beside a dilute defect, so a shift doesn't show that its peak could be seen. A small v is a vacancy.", "lab_check": "This method missed its lab check, whose mark was a mean miss of 25%. On 36 shifts of a host's atom with one or two known bonds changed, r²SCAN's mean miss was 0.63 eV, or 56% of the measured shifts' mean size (59% in HSE06 and 52% in PBEsol). Of the 34 that were measured at 0.3 eV or more, it gave 33 the right sign and 1 almost no shift, but it gave the smaller shift of Si–H in silicon the wrong sign. All are lines of O, C, Si, Ge or As, so no metal's line was checked, and none was measured at a lone defect in a bulk crystal. They are of the same bond at a surface, at an interface or in a film, where its strain, screening and charge differ. Our shift was too large in 13 of the 14 where our defect was charged (mostly O–H), and too small in 15 of the 22 where it was neutral. On 6 shifts between two forms of a guest, mostly in heavily doped or implanted samples, r²SCAN's mean miss was 2.55 eV (89%), with every sign right. Most of that miss is from two shifts in SiO₂ between forms of opposite charge, which it made about 2.5 times too large.", "known_error": "In our tests in r²SCAN, a cell about twice as large moved 35 shifts at 16 charged defects by a mean 0.02 eV (1.5% of their mean size) and at most 0.08, and 12 shifts at 6 neutral ones by a mean 0.04 eV (6%) and at most 0.15, at a deep defect in silicon. A cutoff of 600 eV with harder PAW files for the light elements moved 20 shifts by a mean 0.01 eV (0.7%). Like atoms' core levels in the perfect cells differ by up to 0.04 eV, and mostly by under 0.01, so a shift of under 0.1 eV means little. Searching 61 defects again, with three times the random moves, found a lower state at 7 of their 183 stable charges (4%).", "notes": ["In our tests on a few gas molecules, the frozen core of this PAW file for P made P 2p shifts about 8% larger than all-electron ΔSCF's in PySCF.", "In our tests on a few gas molecules, the frozen core of this PAW file for Si made Si 2p shifts about 10% larger than all-electron ΔSCF's in PySCF with bonds to F or Cl, and about 20% with bonds to O."], "lines": [{"line": "N 1s", "atom": "N1", "which": "the defect's own N", "neighbours_in_r²SCAN": "4 Si at 1.82 to 1.97 Å", "Bader_charge_in_r²SCAN_e": -2.32, "against": "the line of N_C(+1) in the same crystal", "shift_eV": {"r²SCAN": -1.37, "HSE06": -1.43, "PBEsol": -1.25}, "agreement_between_methods": "The three methods agree on the sign. They span 0.18 eV, or 13% of their mean size.", "parts_in_r²SCAN_eV": {"initial_state": -1.14, "screening": -0.23}, "alignment_and_images_included_in_r²SCAN_eV": -0.26, "reference_sites_in_r²SCAN": [{"neighbours": "4 Si at 1.91 to 1.92 Å", "Bader_charge_e": -2.29}]}, {"line": "P 2p", "atom": "P2", "which": "the defect's own P", "neighbours_in_r²SCAN": "4 Si at 2.15 to 2.29 Å", "Bader_charge_in_r²SCAN_e": -1.96, "against": "the line of P_Si(+1) in the same crystal", "shift_eV": {"r²SCAN": -3.73, "HSE06": -3.8, "PBEsol": -3.49}, "agreement_between_methods": "The three methods agree on the sign. They span 0.31 eV, or 8% of their mean size.", "parts_in_r²SCAN_eV": {"initial_state": -3.58, "screening": -0.15}, "alignment_and_images_included_in_r²SCAN_eV": -0.26, "reference_sites_in_r²SCAN": [{"neighbours": "4 C at 1.82 Å", "Bader_charge_e": 2.33}]}, {"line": "Si 2p", "atom": "Si5", "which": "the Si whose bonds the defect changes most, or one of several such, which is on or near a site of its own, 1.9 Å from the nearest part of the defect", "neighbours_in_r²SCAN": "2 C at 1.87 to 1.88 Å, 1 N at 1.93 Å, 1 P at 2.29 Å and 3 Si at 2.47 to 2.65 Å", "Bader_charge_in_r²SCAN_e": 1.98, "against": "the line of Si on the same kind of site in the perfect crystal", "shift_eV": {"r²SCAN": -0.47, "HSE06": -0.48, "PBEsol": -0.37}, "shift_from_the_mean_line_of_all_its_sites_eV": {"r²SCAN": -0.49, "HSE06": -0.5, "PBEsol": -0.39}, "agreement_between_methods": "The three methods agree on the sign. They span 0.11 eV, or 25% of their mean size.", "parts_in_r²SCAN_eV": {"initial_state": -0.08, "screening": -0.39}, "alignment_and_images_included_in_r²SCAN_eV": 0.08, "reference_sites_in_r²SCAN": [{"is_this_atom's": true, "share": 0.5, "neighbours": "4 C at 1.88 to 1.89 Å", "Bader_charge_e": 2.74, "shift_from_the_mean_eV": -0.02}, {"share": 0.5, "neighbours": "4 C at 1.89 to 1.90 Å", "Bader_charge_e": 2.73, "shift_from_the_mean_eV": 0.02}]}], "structure_in_r²SCAN": {"shape": "One N lies on a 4-fold site of C, with 4 Si at 1.82 to 1.97 Å. One P lies on a 4-fold site of C, with 4 Si at 2.15 to 2.29 Å. Those two atoms are 2.98 Å apart. Of the host's other atoms, these have drawn together: Si–Si from 3.08 to 2.47 Å. The site of C that holds N is of kind 2 of 2, which has 4 Si at 1.89 Å in the perfect crystal. The site of C that holds P is of kind 1 of 2, which has 4 Si at 1.88 to 1.90 Å in the perfect crystal.", "largest_force_eV_per_Å": 0.02, "triplet_above_the_closed_shell_at_this_structure_and_k_point_eV": 1.02, "nearest_and_most_shifted_atoms": {"columns": "atom, x, y and z (Å from the defect's middle), Bader charge (e), and initial-state shift (eV; C 1s, N 1s, P 2p and Si 2p) from its own site in the perfect crystal, or for one of the defect's own atoms from its reference", "rows": ["N1 0.000 0.743 1.290 -2.32 -1.14", "P2 0.000 -0.743 -1.290 -1.96 -3.58", "Si3 1.543 -0.053 1.816 +2.79 +0.46", "Si4 -1.548 -0.056 1.812 +2.79 +0.50", "Si5 -0.002 1.410 -0.518 +1.98 -0.08", "Si6 -0.005 2.692 1.589 +2.51 +0.20", "Si7 1.712 -1.881 -0.669 +2.67 +0.06", "Si8 -1.716 -1.884 -0.675 +2.67 +0.09", "Si9 -0.002 -0.881 -3.462 +2.65 +0.08", "C10 -1.545 -0.021 3.678 -2.74 +0.03", "C11 1.540 -0.019 3.683 -2.74 +0.03", "C12 -0.006 2.639 3.591 -2.69 -0.10", "Si13 -0.003 0.890 4.277 +2.73 +0.00", "C14 1.560 -1.812 1.188 -2.75 +0.16", "C15 -1.568 -1.820 1.183 -2.75 +0.20", "C16 -1.605 1.804 -1.403 -2.76 -0.15", "C17 -1.565 -3.598 -1.377 -2.73 +0.21", "C18 1.593 3.585 1.161 -2.77 -0.20", "C19 -1.595 3.586 1.161 -2.77 -0.22", "C20 -3.075 4.439 -1.371 -2.74 -0.21"]}, "references": {"N_C(+1)": "One N lies on a 4-fold site of C, with 4 Si at 1.91 to 1.92 Å. The site of C that holds N is of kind 1 of 2, which has 4 Si at 1.88 to 1.90 Å in the perfect crystal.", "P_Si(+1)": "One P lies on a 4-fold site of Si, with 4 C at 1.82 Å. The site of Si that holds P is of kind 1 of 2, which has 4 C at 1.88 to 1.89 Å in the perfect crystal."}, "primitive_cell_Å": ["3.0779 0.0000 0.0000", "-1.5390 2.6655 0.0000", "0.0000 0.0000 10.0772"], "supercell_matrix": [[0, 4, 0], [2, -1, -1], [-5, -2, 0]], "nearest_image_Å": 12.3}, "run_times": ["r²SCAN relaxation in VASP, with core levels and a triplet's single point, 3 runs (160 atoms): 224 to 338 s each on 16 vCPUs (AMD EPYC, Intel Xeon).", "r²SCAN relaxation of the perfect cell in VASP, with core levels and Bader charges (160 atoms): 369 s on 16 vCPUs (AMD EPYC).", "r²SCAN single point in VASP, and its Bader charges in critic2, 4 runs (160 atoms): 144 to 301 s each on 16 vCPUs (AMD EPYC).", "r²SCAN single points without a core hole and with each, in VASP, from a semilocal warm-up, 5 runs (160 atoms): 234 to 752 s each on 16 vCPUs (AMD EPYC, Intel Xeon).", "HSE06 single point without a core hole, in VASP, from a semilocal warm-up, 4 runs (160 atoms): 448 to 729 s each on 16 vCPUs (AMD EPYC).", "HSE06 single point with a core hole, in VASP, from a semilocal warm-up, 9 runs (160 atoms): 397 to 1,283 s each on 16 vCPUs (AMD EPYC, Intel Xeon).", "PBEsol single points without a core hole and with each, in VASP, from a semilocal warm-up, 5 runs (160 atoms): 174 to 459 s each on 16 vCPUs (AMD EPYC).", "PBEsol single point without a core hole, in VASP, from a semilocal warm-up (160 atoms): 72 s on 16 vCPUs (AMD EPYC)."]}